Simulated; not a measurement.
{"formula": "La5CoAu2", "space_group": "Pbam", "property": "electric field gradients and quadrupole couplings", "method": {"name": "r²SCAN", "program": "dft", "known_error": "These runs use's own PAW data, which differ from the ground state's."}, "notes": ["The gradients are for atoms at rest. Vzz is the tensor's principal value of largest size. A coupling is the size of eQVzz/h, for the isotope's tabulated quadrupole moment Q (Stone, IAEA, INDC(NDS)-0833, 2021). A site's number counts its element's sites in the structure's order.", "Spin–orbit coupling is left out, which can move the gradients at and beside Au. In our tests it moved some heavy elements' by next to nothing, and Bi's in Bi₂Se₃ by over half.", "At La1, La2, La3 and Co, a coarser mesh of k-points may change the gradient by up to a quarter, or by 0.04 × 10²¹ V/m² where it is small.", "The remaining notes are on the crystal's structure and ground state.", "r²SCAN puts the magnetic metals Cr, Fe and Co too low in energy beside many of their compounds, so one that has been made can seem unstable, most of all where that element is among its competing phases."], "values": {"sites": {"La1": {"Vzz_1e21_V_per_m2": 14.5, "asymmetry": 0.27, "isotope": "139La", "quadrupole_coupling_size_MHz": 72.0, "highest_NQR_line_MHz": 15.3}, "La2": {"Vzz_1e21_V_per_m2": -5.58, "asymmetry": 0.24, "isotope": "139La", "quadrupole_coupling_size_MHz": 27.8, "highest_NQR_line_MHz": 5.92}, "La3": {"Vzz_1e21_V_per_m2": -10.5, "asymmetry": 0.46, "isotope": "139La", "quadrupole_coupling_size_MHz": 52.5, "highest_NQR_line_MHz": 11.0}, "Co": {"Vzz_1e21_V_per_m2": -9.47, "asymmetry": 0.67, "isotope": "59Co", "quadrupole_coupling_size_MHz": 96.2, "highest_NQR_line_MHz": 19.6}, "Au": {"Vzz_1e21_V_per_m2": 27.2, "asymmetry": 0.6, "Vzz_axis": "along c", "isotope": "197Au", "quadrupole_coupling_size_MHz": 359, "highest_NQR_line_MHz": 190}}}, "structure": {"cell": {"a": 9.006, "b": 12.851, "c": 4.025}, "sites": [["La", "2a", 0, 0, 0], ["La", "4g", 0.1539, 0.2933, 0], ["La", "4h", 0.1642, 0.5673, 0.5], ["Co", "2c", 0, 0.5, 0], ["Au", "4h", 0.0684, 0.824, 0.5]], "relaxed_in": "r²SCAN", "starting_structure": "a calculated one from the Alexandria database"}, "ground_state": {"method": "r²SCAN", "program": "dft", "energy_above_hull_meV_per_atom": 9, "magnetic_order": "none"}, "notes_on_the_results": {"notes": ["By Löwdin's projections in the DFT code, Au's d orbitals hold 9.56 electrons, and dxy + dx²−y² − (dxz + dyz)/2 − dz² is 0.00, with z along the axis of Vzz. These counts move charge from anions to cations, so they compare only between sites with like neighbours, and to about 0.03 electron. A positive imbalance makes Vzz more positive, but uneven p orbitals, which aren't counted, often outweigh it.", "The gradient at Au is less sure than the known error says. Those of linear gold(I) were 11 to 38% too small, and those of square-planar gold(III) up to 1.9 mm/s off, most of all where the measured one is near zero."]}, "run_times": {"this_property": ["r²SCAN single point with electric field gradients (16 atoms, 432 k-points): 5.2 min on 4 vCPUs (Intel Xeon).", "r²SCAN single point with electric field gradients on a coarser k-mesh as a check (16 atoms, 192 k-points): 2.2 min on 4 vCPUs (Intel Xeon).", "r²SCAN single point (16 atoms, 192 k-points): 31 s on 16 vCPUs (AMD EPYC).", "Together these used 38 vCPU-minutes."]}}